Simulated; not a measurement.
{"formula": "LuP5O14", "space_group": "C2/c", "property": "band gap", "method": {"name": "HSE06, without phonons or spin–orbit coupling, but for the values that name the coupling", "program": "dft"}, "notes": ["Coordinates of k are in the reciprocal axes of the conventional cell."], "caution": "The crystal's structure or ground state is in some doubt; see the notes after the results.", "structure": {"cell": {"a": 12.843, "b": 12.714, "c": 12.36, "beta": 91.34}, "sites": [["Lu", "4e", 0, 0.0188, 0.25], ["Lu", "4e", 0, 0.4684, 0.25], ["P", "8f", 0.0242, 0.3506, 0.5343], ["P", "8f", 0.1446, 0.0345, 0.9991], ["P", "8f", 0.1496, 0.1684, 0.603], ["P", "8f", 0.1745, 0.2474, 0.2609], ["P", "8f", 0.1831, 0.3645, 0.8903], ["O", "8f", 0.0246, 0.401, 0.4274], ["O", "8f", 0.06, 0.4049, 0.6347], ["O", "8f", 0.0766, 0.0657, 0.0888], ["O", "8f", 0.0863, 0.2412, 0.5228], ["O", "8f", 0.0905, 0.1281, 0.6938], ["O", "8f", 0.0916, 0.3026, 0.943], ["O", "8f", 0.1098, 0.0397, 0.8854], ["O", "8f", 0.1133, 0.1531, 0.2862], ["O", "8f", 0.1245, 0.348, 0.2314], ["O", "8f", 0.1535, 0.4539, 0.8216], ["O", "8f", 0.1928, 0.0824, 0.5251], ["O", "8f", 0.244, 0.2742, 0.8346], ["O", "8f", 0.2466, 0.2366, 0.6355], ["O", "8f", 0.2499, 0.3967, 0.9932]], "relaxed_in": "r²SCAN", "starting_structure": "a measured one from the Crystallography Open Database"}, "values": {"band_gap_eV": 7.47, "gap_type": "indirect", "valence_top_at": "zone-boundary point k = (1, 0, 0)", "conduction_bottom_at": "Γ", "least_direct_gap_eV": 7.55, "least_direct_gap_at": "Γ", "band_gap_with_spin_orbit_eV": 7.46}, "ground_state": {"method": "r²SCAN", "program": "dft", "energy_above_hull_meV_per_atom": 0, "band_gap_eV": 6.26, "magnetic_order": "none"}, "notes_on_the_results": {"notes": ["The gap with spin–orbit coupling is HSE06's, less the 0.01 eV that the coupling takes from the gap in r²SCAN on this structure.", "The remaining notes are on the crystal's structure and ground state.", "Learned potentials relaxed some other structures of this formula and put them higher, and DFT didn't calculate them, so one may still be lower."], "on_the_method": {"known_error": "In our tests on 19 crystals other than halides to which it gave over 6 eV, HSE06 missed the measured gap, mostly an edge of absorption, by 0.65 eV on average, and was usually too narrow."}}, "run_times": {"this_property": ["HSE06 single point with band energies (80 atoms, 9 k-points, bands at 5 k-points): 47 s on 32 vCPUs (AMD EPYC).", "r²SCAN+SOC single point with band energies (80 atoms, 12 k-points, with a search for the band edges over many further k-points): 93 s on 16 vCPUs (Intel Xeon).", "Together these used 50 vCPU-minutes.", "Of these, the runs added for a study of the band edges with spin–orbit coupling (methods run: r²SCAN+SOC) used 25 vCPU-minutes.", "A calculation may also rest on runs that weren't added for it."]}}